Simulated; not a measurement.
{"formula": "La2Au4GaSn3", "space_group": "P-4m2", "property": "Bader charges", "method": {"name": "r²SCAN, with Bader's analysis of the density", "program": "our DFT code", "known_error": "In our tests on over 100 crystals, our DFT code's and VASP's mean charges of an element differed by 0.01 e in the median, and by about 0.3 e at most, in perchlorates, where our DFT code's match a calculation with all the electrons."}, "notes": ["Sites are numbered by element in the order of the structure's list, and are given only where an element's atoms differ by 0.05 e or more.", "A Bader charge is not an oxidation state: in a salt it's usually smaller, and in an alloy it also counts how the atoms share the space.", "Our own script averages the atoms' charges, and gives any maximum of the density on a bond between two like atoms of a non-metal or metalloid to those atoms.", "Electrons between the atoms, as in an electride, count as an atom's unless the density has a maximum there.", "The values leave out spin–orbit coupling."], "values": {"mean_charges_e": {"La": 1.61, "Au": -1.09, "Ga": 0.28, "Sn": 0.29}, "charges_of_unlike_sites_e": {"Au1": -0.91, "Au2": -0.91, "Au3": -1.28, "Sn1": 0.37, "Sn2": 0.25}, "mean_basin_volumes_Å3": {"La": 24.1, "Au": 25.9, "Ga": 17.7, "Sn": 21.8}}, "structure": {"cell": {"a": 4.611, "c": 11.057}, "sites": [["La", "2g", 0, 0.5, 0.2472], ["Au", "1a", 0, 0, 0], ["Au", "1b", 0.5, 0.5, 0], ["Au", "2g", 0, 0.5, 0.6254], ["Ga", "1c", 0.5, 0.5, 0.5], ["Sn", "1d", 0, 0, 0.5], ["Sn", "2g", 0, 0.5, 0.8652]], "relaxed_in": "r²SCAN", "starting_structure": "a calculated one from the Alexandria database"}, "ground_state": {"method": "r²SCAN", "program": "our DFT code", "energy_above_hull_meV_per_atom": 10, "magnetic_order": "none"}, "run_times": {"this_property": ["Our DFT code, r²SCAN single point with Bader charges (10 atoms, 384 k-points): 46 s on 4 vCPUs (AMD EPYC)."]}}